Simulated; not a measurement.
{"formula": "YPt2B2C", "space_group": "I4/mmm", "property": "optical response and colour of a metal", "method": {"name": "r²SCAN", "program": "dft", "known_error": "In our tests on 21 metals, its reflectance near 633 nm missed the measured one by 4 percentage points in the median, but by 19 to 28 in copper, TiN and AuAl₂, and in an earlier test by 38 in VN."}, "notes": ["The spectrum is that of independent particles, without local fields or spin–orbit coupling. The free electrons' damping isn't calculated, but taken as 0.1 eV. The transitions between bands are smeared by 0.1 eV, and their lifetimes, which would smooth peaks and dips, are left out.", "A reflectance is a flat surface's at normal incidence, and the colour is that of its mirror reflection in daylight. They and ε are means over polarisations. The film is free-standing and has that mean ε, and the sunlight is AM1.5G. The sphere is far smaller than the wavelength, and a value for a range is a mean over photon energy. The dip is the lowest clear local minimum from 390 to 750 nm, and its place is only rough.", "The lowest plasmon is taken as the first energy at which ε₁ rises through zero with an ε₂ under 2, or under 5 if that zero is sharp. The strongest peak of energy loss can lie far higher. Over 8 eV ε₁ often grazes zero, so the plasmon can be many eV wide, and another zero could have counted. Its energy hasn't been tested against measurement."], "values": {"unscreened_plasma_energy_of_free_electrons_eV": 5.24, "least_unscreened_plasma_energy_over_polarisations_eV": 5.08, "polarisation_of_plasmon_and_onset": "none, as they are those of the mean ε", "lowest_plasmon_eV": 18.4, "interband_onset_eV": null, "reflectance_percent": {"450 nm": 41, "550 nm": 38, "633 nm": 38, "650 nm": 39}, "permittivity_at_633_nm": {"ε1": 4.7, "ε2": 10}, "dip_in_reflectance": {"wavelength_nm": 580, "reflectance_percent": 37}, "interband_ε2": {"0.5 eV": 11, "0.75 eV": 12, "1 eV": 8.7, "1.25 eV": 8.9, "1.5 eV": 10, "2 eV": 9.8, "3 eV": 13, "5 eV": 7.8}, "colour_CIELAB": {"L*": 68, "a*": 1, "b*": -3, "C*": 4}, "sunlight_absorbed_by_an_opaque_piece_percent": 51, "daylight_through_a_10_nm_film_percent": 38, "width_of_hyperbolic_range_eV": 0.0, "absorption_of_a_small_sphere_in_water_um2_per_um3": {"400 to 700 nm": 15, "700 to 1350 nm": 11}, "mean_interband_ε2_from_800_to_2500_nm": 10}, "structure": {"cell": {"a": 3.776, "c": 10.809}, "sites": [["Y", "2a", 0, 0, 0], ["Pt", "4d", 0, 0.5, 0.25], ["B", "4e", 0, 0, 0.3637], ["C", "2b", 0, 0, 0.5]], "relaxed_in": "r²SCAN", "starting_structure": "a calculated one from the Materials Cloud three-dimensional crystals database, as copied in the data set Massive Atomic Diversity"}, "ground_state": {"method": "r²SCAN", "program": "dft", "energy_above_hull_meV_per_atom": 62, "magnetic_order": "none"}, "notes_on_the_results": {"notes": ["The free electrons' plasma energy is 5.24 eV (5.1 across c and 5.6 along c). The mean ε₁ first rises through zero at 1.36 eV, but with an ε₂ of 11 that is too damped to count as a plasmon. The lowest zero that is sharp, or has little loss, is the plasmon at 18.40 eV.", "Up to 8 eV, the mean ε₂ of the transitions between bands has a local peak of 14 at 2.8 eV. It is already over 1 at 0.3 eV, the lowest energy that is looked at, so no onset is given. A clear window, in which it stays under 1 just above the plasmon, is looked for only where the plasmon lies under 5 eV.", "Between 0.5 and 5 eV, a small sphere of it in water absorbs with its most prominent peak at 1.26 eV, where its cross-section for each volume is 13 μm² per μm³ and ε is −2.5 + 7.8i for the polarisation that absorbs most. By 5 eV that cross-section has risen further, to 49. The sphere's plasmon needs ε₁ near −3.5 and a small ε₂.", "From 3.25 eV to 5.13 eV, ε₁ is negative for one polarisation and positive for another, and that is the widest of several such stretches. But to count as hyperbolic it has to be larger in size than ε₂ in both, and no such range is 0.05 eV wide. Within that stretch it comes nearest at 3.76 eV, where ε is 4.5 + 8.1i across c and −6.2 + 11i along c."]}, "run_times": {"this_property": ["r²SCAN single point with independent-particle optics (6 atoms, 800 k-points, 40 empty bands): 3.3 min on 4 vCPUs (AMD EPYC)."]}}